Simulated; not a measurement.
{"series": "Guests put into the same voids of amorphous Ru₅₀Ti₅₀, in which only the guest changes", "guest": "Sb", "host": "amorphous Ru₅₀Ti₅₀", "what": "One extra Sb atom, put in turn into each cell's roomiest void and the roomiest that lies 4.5 Å or more from that, and the lowest way that was found out of the place in which it comes to rest. That can be the site of a host atom, which it has pushed away. These are single hops, often uphill or with neighbours moving too, and not a path across the film.", "method": "Plane-wave PAW DFT in our DFT code, in neutral cells at the host's own lattice, with a Gaussian smearing of 0.1 eV and no vibrational terms. r²SCAN relaxed the atoms to about 0.025 eV/Å, and ran climbing-image elastic bands to 0.06, at the one k-point (¼, ¼, ¼) and without the program's default test that a top has only one unstable direction. Its energies are single points with a search for lower electronic states, on a shifted 2×2×2 mesh, with a smooth cutoff centred on 510 eV, and are extrapolated to no smearing. PBEsol and RPBE have the same structures, scaled to the host's volume in that functional, with no relaxation or search of their own, so a very low barrier can come out negative. They start from r²SCAN's state, or for a foreign guest from V to Ni afresh, with a moment on it.", "search": "The learned potential PET-MAD-S 1.6 let the guest fall, up to six times, to any lower state that it found within 2 Å or behind a barrier under 0.3 eV. It then pulled it in up to 16 directions until it rested in a well 2 Å or more away, and relaxed up to six of those paths. r²SCAN ran up to four of the lowest. From r²SCAN's start, another learned potential then made bands to up to 32 points around the guest, and r²SCAN ran up to three of the lowest. Where r²SCAN met a lower start, both searches proposed again from there, for up to six rounds in all. r²SCAN's lowest band from the last start that moves the guest 1.8 Å or more is given, with any that ends in a well preferred.", "definitions": "The solution energy is the cell's with the guest, less the host's and that of an atom of the guest's element. Where the host relaxed to a lower state once the guest was taken out, that state is the reference (host_settled_by_eV). The barrier is the path's top over its start, and the top over the element is the sum of those two. Any settling of the glass along the path counts in its top and end. An element's reference is its crystal, relaxed in each functional: rhombohedral Sb. A rate is (kT/h) exp(−barrier/kT), with that prefactor assumed, for a guest that is already at the start. It ignores the hop back, and so is no rate of diffusion. Neighbours lie within 0.45 Å of the sum of the two covalent radii. Charges and volumes are Bader's, and are null where the program warned of unstable basins at or beside the guest, and for Be, whose charges proved erratic. Moments are Hirshfeld's, and in a host that is otherwise no magnet a small one on the cell alone may be an artefact. atoms_near lists those within 3.6 Å of the guest, by their x, y and z from it in Å. band is at the one k-point, and gives each image's distance of the guest from its start in Å, and its energy in eV. Of the other bands, an unfinished one was usually stopped as too high, so its top is no saddle, and one to no well ends under 0.05 eV below its top. band's_warnings are the program's own codes. estimated_change_at_a_relaxed_volume_eV comes from the pressures and the bulk modulus, and isn't included in any value.", "lab_check": "This missed its check. In 16 scored cases in glasses of metals alone, the main method's mean barrier was on average 48% from the measured activation energy of diffusion (Hahn et al., 1987; Dörner and Mehrer, 1991; Sharma et al., 1994; Faupel et al., 2003; Rigoni et al., 2024), and too low in all, where our mark was 20%. So these single hops' barriers and rates shouldn't be taken for those of long-range diffusion. Changes between guests in one glass were off by a mean of 0.18 eV, or 65% of their measured size, and 8 of the 8 over 0.3 eV had the right sign. Ag's mean barrier in CuZr was 32% over a doubtful measurement that we had set aside beforehand. No solution energy was checked.", "known_errors": "Sites differ, so in nitrides and carbides a case's mean solution energy has a standard error of about 0.24 eV (34% of its typical size), and its mean barrier one of 0.23 eV (18%). In other hosts those are 0.16 eV (26%) and 0.18 eV (16%). A missed path leaves a barrier too high, and a missed site leaves a solution energy too high and usually its barrier too low. A settling of the glass that no run exposed counts as binding, and leaves a solution energy too low. The later rounds of the search lowered the first round's top by over 0.1 eV in 161 of 791 voids. In 5% of hops the motion across the top is chiefly the host's, so the barrier of the guest's own step may differ. In 15 cases, a search twice as hard from another seed moved 90 solution energies by a mean of 0.24 eV (31% of their mean size): 22 down and 14 up by over 0.1 eV, and at worst by 2.0. It moved 88 barriers by a mean of 0.29 eV (22% of their mean size): 22 down and 24 up by over 0.1 eV, and at worst by 2.5. It moved those 15 cases' mean barriers by a mean of 0.16 eV (12% of their mean size). Going from the one k-point to the mesh moved 1309 barriers of voids and vacancies by a mean of 0.05 eV (5% of their mean size), and a 3×3×3 mesh then moved 16 voids' barriers by a mean of 0.02 eV (1% of their mean size). VASP's r²SCAN, on the same structures, differed from 23 barriers by a mean of 0.005 eV (0.5% of their mean size). The test of a top's order left 13 voids' barriers unchanged, 12 of them in metallic glasses. Three more, in trial cells of nitrides, gave no comparison, as the repeat found a lower start. No larger cell was tried.", "the_host": {"cells": "3 periodic cells with no surface, chosen from four or five for a low energy and no strong Bragg peak, though so small a cell can be partly ordered or demixed. Learned potentials quenched them from the melt (NEP89, under 1 GPa, at about 100 K/ps; PET-MAD-S 1.6 at about 100 and 2000 K/ps). The learned PET-MAD-S 1.6 annealed each briefly and kept whichever of 510 or more local disturbances, swaps of unlike atoms among them, lowered it, and r²SCAN relaxed it to about zero stress. Such a glass can still settle further, and a deposited film can be more porous, less pure or crystalline.", "atoms_in_a_cell": {"Ru": 50, "Ti": 50}, "in_r²SCAN_without_spin": {"density_g_cm3": 8.17, "one_cell's_rough_bulk_modulus_GPa": 200, "states_at_the_Fermi_level_per_eV_and_atom": 0.7, "mean_Bader_charges_e": {"Ru": -1.29, "Ti": 1.29}}}, "over_the_voids": {"solution_energy_eV": {"count": 6, "r²SCAN's_range": [-1.06], "r²SCAN's_standard_error": 0.35, "methods'_agreement_beyond_0.05_eV": {"on_each_member's_sign": {"agree": 6, "disagree": 0}, "on_each_pair's_order": {"agree": 15, "disagree": 0}}}, "barrier_eV": {"count": 6, "r²SCAN's_range": [1.79], "r²SCAN's_standard_error": 0.2, "methods'_agreement_beyond_0.05_eV": {"on_each_member's_sign": {"agree": 6, "disagree": 0}, "on_each_pair's_order": {"agree": 12, "disagree": 1, "too_close_to_tell": 2}}}, "top_over_the_element_eV": {"count": 6, "r²SCAN's_range": [1.94], "r²SCAN's_standard_error": 0.27, "methods'_agreement_beyond_0.05_eV": {"on_each_member's_sign": {"agree": 5, "disagree": 0, "too_close_to_tell": 1}, "on_each_pair's_order": {"agree": 15, "disagree": 0}}}}, "voids": [{"cell": 1, "solution_energy_eV": {"PBEsol": 0.95, "RPBE": 1.08}, "barrier_eV": {"PBEsol": 0.49}, "top_over_the_element_eV": {"PBEsol": 1.44, "RPBE": 1.56}, "end_over_start_eV": {"PBEsol": 0.02, "RPBE": 0.04}, "log10_of_the_hop's_rate_per_s": {"100 °C": {"r²SCAN": 6.0, "PBEsol": 6.3, "RPBE": 6.4, "spread": 0.4}, "400 °C": {"r²SCAN": 9.3, "PBEsol": 9.5, "RPBE": 9.6, "spread": 0.3}}, "in_r²SCAN": {"start's_distance_from_the_void_Å": 0.4, "at_the_start": {"neighbours": {"Ru": {"count": 6, "shortest_Å": 2.58, "mean_Å": 2.75}, "Ti": {"count": 6, "shortest_Å": 2.58, "mean_Å": 2.92}}, "charge_e": -0.43, "volume_Å³": 19.7, "moment_μB": 0.0}, "host_atoms_displaced_over_1_Å_at_the_start": {}, "rise_in_the_cell's_pressure_on_insertion_GPa": 2.78, "estimated_change_at_a_relaxed_volume_eV": {"solution_energy": -0.18, "barrier": 0.0}, "at_the_top": {"neighbours": {"Ru": {"count": 6, "shortest_Å": 2.56, "mean_Å": 2.75}, "Ti": {"count": 6, "shortest_Å": 2.75, "mean_Å": 2.9}}, "charge_e": -0.32, "volume_Å³": 19.7, "moment_μB": 0.0}, "moving_most_across_the_top": "Ti, 2.8 Å from the guest", "at_the_end": {"neighbours": {"Ru": {"count": 6, "shortest_Å": 2.62, "mean_Å": 2.77}, "Ti": {"count": 6, "shortest_Å": 2.8, "mean_Å": 2.94}}, "charge_e": -0.33, "volume_Å³": 20.4, "moment_μB": 0.0}, "jump_Å": 2.04, "neighbours_left_behind": 5, "other_atoms_that_moved_over_1_Å": ["Ti 2.3", "Ru 1.3", "Ti 1.1"], "band": [[0.0, 0.0], [0.1, 0.06], [0.3, 0.27], [0.5, 0.58], [0.6, 0.31], [1.0, 0.15], [1.5, 0.05], [1.7, 0.11], [1.9, 0.15], [2.0, 0.1], [2.0, -0.01]], "other_bands'_tops_eV": ["0.67", "0.67", "0.67", "1.07 (unfinished)", "1.50 (unfinished)"], "moved_with_spin": false, "rise_in_the_cell's_pressure_from_start_to_top_GPa": 0.04}}, {"cell": 1, "took_the_site_of_a_host_atom": "Ti", "solution_energy_eV": {"r²SCAN": 0.84, "PBEsol": 0.61, "RPBE": 0.86}, "barrier_eV": {"r²SCAN": 1.1, "PBEsol": 1.26, "RPBE": 1.0}, "top_over_the_element_eV": {"r²SCAN": 1.94, "PBEsol": 1.87, "RPBE": 1.86}, "end_over_start_eV": {"r²SCAN": -1.11, "PBEsol": -0.89, "RPBE": -0.97}, "log10_of_the_hop's_rate_per_s": {"100 °C": {"r²SCAN": -2.0, "PBEsol": -4.1, "RPBE": -0.6, "spread": 3.5}, "400 °C": {"r²SCAN": 4.9, "PBEsol": 3.7, "RPBE": 5.6, "spread": 1.9}}, "in_r²SCAN": {"start's_distance_from_the_void_Å": 1.9, "at_the_start": {"neighbours": {"Ru": {"count": 7, "shortest_Å": 2.6, "mean_Å": 2.87}, "Ti": {"count": 6, "shortest_Å": 2.64, "mean_Å": 2.95}}, "charge_e": -0.35, "volume_Å³": 20.3, "moment_μB": 0.0, "atoms_near": "Ru -2.50 0.58 -0.41; Ti 1.67 2.04 -0.13; Ru 0.91 -2.22 1.14; Ru 0.51 1.00 2.47; Ru 1.21 0.23 -2.43; Ti -1.75 -1.90 -1.18; Ti -1.46 -1.36 2.15; Ti 1.30 -2.21 -1.54; Ru -0.94 2.85 0.31; Ti -1.93 1.42 2.04; Ru -0.74 2.09 -2.24; Ti 2.62 -0.30 1.75; Ru 3.09 -0.89 -0.54"}, "host_atoms_displaced_over_1_Å_at_the_start": {"Ti": 2}, "rise_in_the_cell's_pressure_on_insertion_GPa": 2.41, "estimated_change_at_a_relaxed_volume_eV": {"solution_energy": -0.13, "barrier": -0.18}, "at_the_top": {"neighbours": {"Ru": {"count": 3, "shortest_Å": 2.56, "mean_Å": 2.62}, "Ti": {"count": 7, "shortest_Å": 2.68, "mean_Å": 2.86}}, "charge_e": -0.81, "volume_Å³": 22.9, "moment_μB": 0.0}, "moving_most_across_the_top": "the guest", "at_the_end": {"neighbours": {"Ru": {"count": 5, "shortest_Å": 2.64, "mean_Å": 2.83}, "Ti": {"count": 8, "shortest_Å": 2.8, "mean_Å": 3.0}}, "charge_e": -0.52, "volume_Å³": 22.2, "moment_μB": 0.0}, "jump_Å": 2.64, "neighbours_left_behind": 6, "other_atoms_that_moved_over_1_Å": ["Ti 2.7", "Ti 2.3", "Ti 2.1", "Ru 1.1"], "band": [[0.0, 0.0], [0.2, 0.18], [0.5, 0.64], [0.9, 1.0], [1.2, 0.94], [1.4, 1.06], [1.7, 1.08], [2.0, 0.95], [2.3, 0.34], [2.5, -0.46], [2.6, -1.08]], "other_bands'_tops_eV": ["1.15", "1.43", "1.28 (unfinished)", "2.04 (unfinished)", "2.32 (unfinished)"], "moved_with_spin": false, "rise_in_the_cell's_pressure_from_start_to_top_GPa": 1.28}}, {"cell": 2, "solution_energy_eV": {"r²SCAN": -1.06, "PBEsol": -1.33, "RPBE": -1.01}, "barrier_eV": {"r²SCAN": 1.79, "PBEsol": 2.03, "RPBE": 1.76}, "top_over_the_element_eV": {"r²SCAN": 0.74, "PBEsol": 0.7, "RPBE": 0.75}, "end_over_start_eV": {"r²SCAN": 1.4, "PBEsol": 1.55, "RPBE": 1.36}, "log10_of_the_hop's_rate_per_s": {"100 °C": {"r²SCAN": -11.3, "PBEsol": -14.5, "RPBE": -10.9, "spread": 3.6}, "400 °C": {"r²SCAN": -0.3, "PBEsol": -2.0, "RPBE": 0.0, "spread": 2.0}}, "in_r²SCAN": {"start's_distance_from_the_void_Å": 1.1, "at_the_start": {"neighbours": {"Ru": {"count": 6, "shortest_Å": 2.57, "mean_Å": 2.74}, "Ti": {"count": 5, "shortest_Å": 2.66, "mean_Å": 2.92}}, "charge_e": -0.52, "volume_Å³": 21.5, "moment_μB": 0.0, "atoms_near": "Ru -1.82 1.61 0.84; Ru 1.57 0.08 -2.11; Ti 0.53 -2.38 -1.05; Ti -1.23 -0.64 2.30; Ru 2.32 1.41 -0.02; Ru -0.35 2.12 -1.70; Ru 0.89 1.23 2.43; Ru -1.01 -0.82 -2.62; Ti -2.73 -1.28 -0.08; Ti 0.38 3.00 0.70; Ti 1.55 -1.72 2.09; Ti 3.43 -0.98 -0.16; Ti -2.73 1.20 -2.02"}, "host_atoms_displaced_over_1_Å_at_the_start": {"Ru": 1}, "rise_in_the_cell's_pressure_on_insertion_GPa": 2.32, "estimated_change_at_a_relaxed_volume_eV": {"solution_energy": -0.13, "barrier": -0.12}, "at_the_top": {"neighbours": {"Ru": {"count": 4, "shortest_Å": 2.54, "mean_Å": 2.82}, "Ti": {"count": 4, "shortest_Å": 2.6, "mean_Å": 2.74}}, "charge_e": -0.48, "volume_Å³": 23.3, "moment_μB": 0.0, "atoms_near": "Ru 0.41 0.02 -2.51; Ti 1.98 -1.55 -0.66; Ru -0.41 2.35 1.16; Ti -2.57 0.27 0.58; Ti 0.30 0.33 2.63; Ru -2.21 -0.67 -1.62; Ti -1.45 1.99 -1.74; Ru 2.79 0.96 -1.39; Ru 0.83 2.90 -1.39; Ti -0.56 -2.41 -2.42; Ti -1.70 -3.09 0.19; Ru -1.85 -1.89 2.42"}, "moving_most_across_the_top": "the guest", "at_the_end": {"neighbours": {"Ru": {"count": 5, "shortest_Å": 2.76, "mean_Å": 2.83}, "Ti": {"count": 6, "shortest_Å": 2.63, "mean_Å": 2.78}}, "charge_e": -0.76, "volume_Å³": 22.7, "moment_μB": 0.0}, "jump_Å": 2.91, "neighbours_left_behind": 7, "other_atoms_that_moved_over_1_Å": ["Ti 1.3"], "band": [[0.0, 0.0], [0.1, 0.15], [0.2, 0.32], [0.5, 0.98], [1.1, 1.49], [1.7, 1.71], [2.4, 1.38], [2.7, 1.14], [2.9, 1.22], [2.9, 1.32], [2.9, 1.33]], "band's_warnings": ["neb_end_point"], "other_bands'_tops_eV": ["2.04", "2.05 (unfinished)", "2.06 (unfinished)", "2.17 (unfinished)", "2.76 (unfinished)"], "moved_with_spin": false, "rise_in_the_cell's_pressure_from_start_to_top_GPa": 0.92}}, {"cell": 2, "barrier_eV": {"PBEsol": 0.43}, "top_over_the_element_eV": {"PBEsol": -0.02, "RPBE": 0.22}, "end_over_start_eV": {"RPBE": -0.16}, "log10_of_the_hop's_rate_per_s": {"100 °C": {"r²SCAN": 5.3, "PBEsol": 7.1, "RPBE": 6.5, "spread": 1.8}, "400 °C": {"r²SCAN": 8.9, "PBEsol": 9.9, "RPBE": 9.6, "spread": 1.0}}, "in_r²SCAN": {"start's_distance_from_the_void_Å": 1.0, "at_the_start": {"neighbours": {"Ru": {"count": 4, "shortest_Å": 2.76, "mean_Å": 2.81}, "Ti": {"count": 7, "shortest_Å": 2.66, "mean_Å": 2.79}}, "charge_e": -0.81, "volume_Å³": 21.8, "moment_μB": 0.0, "atoms_near": "Ti 0.37 -1.94 -1.79; Ti 2.00 1.75 0.44; Ti 0.44 0.08 2.67; Ru -0.51 2.70 0.29; Ti -0.19 1.98 -1.94; Ru 0.57 -2.59 0.84; Ti -2.31 -0.47 -1.52; Ru -2.60 0.76 0.77; Ti -1.87 -1.45 1.54; Ru 2.37 0.16 -1.60; Ti 2.65 -1.32 0.68; Ru -1.84 -2.77 -0.72"}, "host_atoms_displaced_over_1_Å_at_the_start": {"Ru": 1, "Ti": 1}, "rise_in_the_cell's_pressure_on_insertion_GPa": 2.74, "estimated_change_at_a_relaxed_volume_eV": {"solution_energy": -0.18, "barrier": 0.03}, "at_the_top": {"neighbours": {"Ru": {"count": 4, "shortest_Å": 2.6, "mean_Å": 2.89}, "Ti": {"count": 7, "shortest_Å": 2.71, "mean_Å": 2.9}}, "charge_e": -0.78, "volume_Å³": 23.5, "moment_μB": 0.0, "atoms_near": "Ru -2.29 1.22 -0.02; Ru 0.90 -2.50 0.27; Ti 0.83 0.35 2.55; Ti 0.61 -1.53 -2.19; Ti 2.08 1.93 0.03; Ti 0.16 1.75 -2.27; Ti -2.07 -0.16 -2.14; Ru -1.57 -2.34 -1.08; Ti 2.84 -1.04 0.32; Ti -2.26 -0.30 2.11; Ru 2.55 0.41 -2.01; Ru -0.23 3.34 -0.48; Ti -1.00 2.66 2.00"}, "moving_most_across_the_top": "Ru, 5.0 Å from the guest", "at_the_end": {"neighbours": {"Ru": {"count": 6, "shortest_Å": 2.55, "mean_Å": 2.75}, "Ti": {"count": 7, "shortest_Å": 2.84, "mean_Å": 3.02}}, "charge_e": -0.35, "volume_Å³": 20.0, "moment_μB": 0.0}, "jump_Å": 2.42, "neighbours_left_behind": 5, "other_atoms_that_moved_over_1_Å": ["Ti 2.6", "Ru 2.3", "Ru 1.5", "Ti 1.2"], "band": [[0.0, 0.0], [0.1, 0.11], [0.2, 0.13], [0.3, 0.11], [0.5, 0.15], [0.6], [0.9, 0.29], [1.7, 0.32], [2.1, 0.17], [2.3, 0.07], [2.4, -0.08]], "other_bands'_tops_eV": ["1.18", "1.18", "1.46 (unfinished)", "2.60 (unfinished)"], "moved_with_spin": false, "rise_in_the_cell's_pressure_from_start_to_top_GPa": -0.24}}, {"cell": 3, "took_the_site_of_a_host_atom": "Ti", "barrier_eV": {"r²SCAN": 0.52, "RPBE": 0.46}, "log10_of_the_hop's_rate_per_s": {"100 °C": {"r²SCAN": 5.9, "PBEsol": 6.0, "RPBE": 6.7, "spread": 0.8}, "400 °C": {"r²SCAN": 9.2, "PBEsol": 9.3, "RPBE": 9.7, "spread": 0.5}}, "host_settled_by_eV": {"r²SCAN": 0.29}, "in_r²SCAN": {"start's_distance_from_the_void_Å": 1.2, "at_the_start": {"neighbours": {"Ru": {"count": 4, "shortest_Å": 2.6, "mean_Å": 2.75}, "Ti": {"count": 7, "shortest_Å": 2.62, "mean_Å": 2.87}}, "charge_e": -0.7, "volume_Å³": 21.9, "moment_μB": 0.0}, "host_atoms_displaced_over_1_Å_at_the_start": {"Ti": 1}, "rise_in_the_cell's_pressure_on_insertion_GPa": 2.56, "estimated_change_at_a_relaxed_volume_eV": {"solution_energy": -0.13, "barrier": -0.07}, "at_the_top": {"neighbours": {"Ru": {"count": 3, "shortest_Å": 2.54, "mean_Å": 2.7}, "Ti": {"count": 7, "shortest_Å": 2.69, "mean_Å": 2.89}}, "charge_e": -0.82, "volume_Å³": 23.6, "moment_μB": 0.0, "atoms_near": "Ru 1.25 -2.20 0.05; Ti -2.55 0.10 -0.85; Ru -0.57 1.70 -2.03; Ti 0.94 2.48 0.62; Ru -1.67 2.23 0.55; Ti -1.63 -0.21 2.38; Ti -1.41 -2.57 -0.22; Ti 2.10 0.61 -1.97; Ti 2.27 -0.53 1.82; Ti -0.55 -1.26 -2.75; Ru 0.25 0.76 3.21"}, "moving_most_across_the_top": "Ti, 2.9 Å from the guest", "at_the_end": {"neighbours": {"Ru": {"count": 4, "shortest_Å": 2.58, "mean_Å": 2.69}, "Ti": {"count": 8, "shortest_Å": 2.76, "mean_Å": 2.96}}, "charge_e": -0.54, "volume_Å³": 21.7, "moment_μB": 0.0}, "jump_Å": 2.93, "neighbours_left_behind": 7, "other_atoms_that_moved_over_1_Å": ["Ti 3.1", "Ru 1.2", "Ti 1.0"], "band": [[0.0, 0.0], [0.6, 0.13], [1.1, 0.06], [1.2, 0.2], [1.3, 0.36], [1.6], [1.8, 0.49], [2.0, 0.19], [2.4, 0.16], [2.7, 0.22], [2.9, 0.01]], "other_bands'_tops_eV": ["0.83 (unfinished)", "0.91 (unfinished)", "0.92 (unfinished)", "0.93 (unfinished)", "1.04 (unfinished)", "1.33 (unfinished)"], "moved_with_spin": false, "rise_in_the_cell's_pressure_from_start_to_top_GPa": 0.54}}, {"cell": 3, "took_the_site_of_a_host_atom": "Ti", "solution_energy_eV": {"r²SCAN": 0.41, "PBEsol": 0.22, "RPBE": 0.44}, "barrier_eV": {"r²SCAN": 0.88, "PBEsol": 0.87, "RPBE": 0.83}, "top_over_the_element_eV": {"r²SCAN": 1.29, "PBEsol": 1.08, "RPBE": 1.26}, "end_over_start_eV": {"PBEsol": 0.5, "RPBE": 0.42}, "log10_of_the_hop's_rate_per_s": {"100 °C": {"r²SCAN": 1.1, "PBEsol": 1.2, "RPBE": 1.7, "spread": 0.6}, "400 °C": {"r²SCAN": 6.6, "PBEsol": 6.7, "RPBE": 7.0, "spread": 0.4}}, "host_settled_by_eV": {"r²SCAN": 0.29}, "in_r²SCAN": {"start's_distance_from_the_void_Å": 1.3, "at_the_start": {"neighbours": {"Ru": {"count": 5, "shortest_Å": 2.65, "mean_Å": 2.72}, "Ti": {"count": 6, "shortest_Å": 2.69, "mean_Å": 2.84}}, "charge_e": -0.47, "volume_Å³": 20.2, "moment_μB": 0.0, "atoms_near": "Ru -0.27 2.64 -0.01; Ru -2.46 0.80 0.65; Ti 2.28 -0.21 -1.41; Ru 1.04 -2.45 -0.62; Ru 2.39 -0.43 1.29; Ru 0.38 1.31 -2.40; Ti -0.15 1.34 2.42; Ti -2.30 -1.61 -0.15; Ti -1.94 1.20 -1.71; Ti 0.30 -2.10 1.92; Ti -0.22 -1.37 -2.72; Ru -1.75 -1.19 2.55; Ru 2.38 2.42 -1.05"}, "host_atoms_displaced_over_1_Å_at_the_start": {"Ru": 1, "Ti": 1}, "rise_in_the_cell's_pressure_on_insertion_GPa": 2.43, "estimated_change_at_a_relaxed_volume_eV": {"solution_energy": -0.12, "barrier": -0.01}, "at_the_top": {"neighbours": {"Ru": {"count": 5, "shortest_Å": 2.59, "mean_Å": 2.85}, "Ti": {"count": 6, "shortest_Å": 2.63, "mean_Å": 2.82}}, "charge_e": -0.57, "volume_Å³": 21.3, "moment_μB": 0.0}, "moving_most_across_the_top": "the guest", "at_the_end": {"neighbours": {"Ru": {"count": 4, "shortest_Å": 2.58, "mean_Å": 2.64}, "Ti": {"count": 5, "shortest_Å": 2.71, "mean_Å": 2.8}}, "charge_e": -0.58, "volume_Å³": 22.0, "moment_μB": 0.0}, "jump_Å": 2.36, "neighbours_left_behind": 5, "other_atoms_that_moved_over_1_Å": ["Ti 1.4", "Ti 1.4"], "band": [[0.0, 0.0], [0.2, 0.29], [0.7, 0.79], [1.1, 0.98], [1.6, 0.77], [1.9, 0.52], [2.4, 0.42]], "other_bands'_tops_eV": ["0.98", "0.98", "1.69", "1.20 (unfinished)", "1.42 (unfinished)"], "moved_with_spin": false, "rise_in_the_cell's_pressure_from_start_to_top_GPa": 0.06}}], "run_times": ["a search for paths on the learned potential PET-MAD-S 1.6 (101 atoms): 3,538 s on 16 vCPUs (Intel Xeon).", "r²SCAN relaxations and elastic bands in our DFT code, for a guest in a void, 13 runs (101 atoms): 52 to 111 s each on one H100.", "searches for saddles and their ends with a learned potential, and not DFT, 6 runs (101 atoms): 64 to 150 s each on one shared H100.", "searches for lower electronic states, and single points in r²SCAN, PBEsol and RPBE, in our DFT code, 9 runs (100 to 101 atoms): 37 to 153 s each on one H100.", "a search for paths on the learned potential PET-MAD-S 1.6 (101 atoms): 1,604 s on 4 vCPUs (AMD EPYC).", "r²SCAN relaxation of an element's crystal in our DFT code (2 atoms): 18 s on 8 vCPUs (AMD EPYC).", "PBEsol relaxation of an element's crystal in our DFT code (2 atoms): 12 s on 8 vCPUs (AMD EPYC).", "RPBE relaxation of an element's crystal in our DFT code (2 atoms): 16 s on 8 vCPUs (AMD EPYC).", "searches for lower electronic states, and single points in r²SCAN, PBEsol and RPBE, in our DFT code, 2 runs (100 atoms): 41 to 43 s each on one H200."]}